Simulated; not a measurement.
{"reaction": "SiMe3(NMe2) + NH3 → SiMe3(NH2) + HNMe2", "what": "Exchange of NMe2 in (dimethylamino)trimethylsilane (DMATMS) with NH3, in the gas", "ligands": {"Me": "methyl", "NMe2": "dimethylamido", "NH2": "amido"}, "about": "Each species is calculated as one uncharged molecule in vacuum, in its lowest form found, whatever its form in a real solid, liquid or vapour. Molecules are chosen to fill series, and some have never been made.", "series": ["Exchange of X in SiMe3X with NH3, in the gas", "Exchange of NMe2 in Si(NMe2)Z3 with NH3, in the gas", "Exchange of NMe2 in SiMe3(NMe2) with a co-reactant, in the gas"], "method": {"program": "The DFT code, in Gaussian basis sets, with all electrons and scalar relativity (X2C).", "structures": "Shapes, conformers and spins were searched with the learned potential OrbMol-v2. The lowest few of each spin were then relaxed in PBE0-D3(BJ), which also gave the harmonic vibrations. That used x2c-TZVPPall on C and H, and the energies' basis on other atoms.", "energies": "Single points on those structures, each with a search for lower electronic states, in x2c-TZVPPall (quadruple zeta from K on) with added diffuse functions, and with no counterpoise correction. Open shells are unrestricted, and so is a singlet where that lowers it. Each species has the spin that is lowest in ωB97M-V, which is the main method. ωB97M(2) is a double hybrid.", "CCSD(T)": "On restricted Hartree–Fock orbitals, in x2c-TZVPPall, plus MP2's change on going to x2c-QZVPPall with added diffuse functions. Hf to Hg instead have cc-pwCVTZ-PP and cc-pwCVQZ-PP, with core potentials. The valence is correlated, with any shells just under it, and the rest is frozen. It isn't extrapolated to a complete basis.", "thermal_terms": "An ideal gas at 1 bar, of rigid rotors with PBE0-D3(BJ)'s unscaled harmonic vibrations. The entropy of modes under about 100 cm⁻¹ is damped by Grimme's formula. Only one conformer counts, so entropies and free energies of floppy molecules are rough. All the methods share these terms, and the spin–orbit shift.", "charges_and_bond_orders": "Intrinsic charges and spin populations come from the DFT code's own form of intrinsic atomic orbitals, and bond orders are Wiberg–Mayer indices in similar orbitals.", "spin_orbit_coupling": "Only degenerate radicals' first-order lowering is counted, from their PBE0 orbitals, or for a free atom from the DFT code's built-in PBE atom."}, "check_against_measurements": "This reaction counts as unchecked, as the check had too few cases like it. On 30 measured exchange enthalpies (nearly all the mean, per ligand, of replacing all of a centre's halides, methyls or hydrides with HF or water), ωB97M-V is off by a mean of 5 kJ/mol (11%), and passes the marks that were set beforehand.", "check_of_the_search": "Of 139 random reactions that were searched again, with 2.5 times the effort and other random starts, 0 of 263 species and 2 of 32 saddles came out over 4 kJ/mol lower. The largest fall in a barrier was 41 kJ/mol (13%). The reaction enthalpies moved by a mean of 0.1 kJ/mol (0.04%). That leaves out 1 whose repeat hadn't ended.", "products_less_reactants": {"enthalpy_at_298_K_kJ_per_mol": {"ωB97M-V": 1.3, "PBE0-D3(BJ)": 1.1, "r²SCAN-D4": 0.0, "ωB97M(2)": 1.5, "CCSD(T)": 2.4}, "agreement": "The 5 values leave its sign open, as at least one is within 4 kJ/mol of zero. They span 2 kJ/mol.", "its_parts_kJ_per_mol": {"ωB97M-V electronic energy": 0.6, "spin–orbit shift": 0.0, "PBE0-D3(BJ) zero-point energy": 3.6, "heating to 298 K": -2.9}, "PBE0-D3(BJ)_entropy_at_298_K_J_per_mol_K": 24, "ωB97M-V_Gibbs_energy_at_1_bar_kJ_per_mol": {"298 K": -6, "500 K": -12, "700 K": -18}, "D3(BJ)_dispersion's_part_of_PBE0's_value_kJ_per_mol": 8.4}, "barrier": {"path": "One step, in the reactant's spin, in which one molecule of the co-reactant binds to the centre, and passes a hydrogen to the leaving ligand's donor atom. No other mechanism was searched, and one may be faster. Any complex of the two reactants isn't calculated here. Where a Lewis acid meets a base such as NH3 or H2O, the barrier from their complex can be higher by 100 kJ/mol or more.", "search": "It's the lowest found in 16 tries with the learned potential OrbMol-v2, refined in PBE0-D3(BJ). Only the potential's own saddle, which lies close by, was followed downhill to both sides.", "check_against_measurements": "This kind of step is unchecked, as the check had no such case. A check on 9 measured activation energies (of β-hydride elimination from alkyls of B, Al and Ga, and of the decay of SiH4, Si2H6 and GeH4) missed its marks, as only 5 gave a saddle in PBE0. With ωB97M-V added for such saddles, 9 of the same cases give one, and ωB97M-V is off by a mean of 10 kJ/mol (6.3%), and most on Si2H6, whose saddle lies under its products. Its changes between like molecules are 83% off, and too few are clear for a verdict.", "from_the_separate_reactants_to_the_saddle_without_tunnelling": {"enthalpy_at_298_K_kJ_per_mol": {"ωB97M-V": 133.1, "PBE0-D3(BJ)": 122.9, "r²SCAN-D4": 121.8, "ωB97M(2)": 134.9, "CCSD(T)": 133.3}, "agreement": "The 5 values agree on its sign. They span 13 kJ/mol, or 10% of ωB97M-V's.", "its_parts_kJ_per_mol": {"ωB97M-V electronic energy": 139.1, "spin–orbit shift": 0.0, "PBE0-D3(BJ) zero-point energy": -0.1, "heating to 298 K": -5.8}, "PBE0-D3(BJ)_entropy_at_298_K_J_per_mol_K": -169, "ωB97M-V_Gibbs_energy_at_1_bar_kJ_per_mol": {"298 K": 184, "500 K": 218, "700 K": 251}, "D3(BJ)_dispersion's_part_of_PBE0's_value_kJ_per_mol": -14.6}, "saddle_in_PBE0-D3(BJ)": {"imaginary_wavenumber_cm⁻¹": 996, "breaking": [{"bond": "N–H", "length_Å": 1.38, "order": 0.37}, {"bond": "Si–N", "length_Å": 1.931, "order": 0.57}], "forming": [{"bond": "N–H", "length_Å": 1.193, "order": 0.49}, {"bond": "Si–N", "length_Å": 2.108, "order": 0.4}], "moving_hydrogen's_intrinsic_charge_e": 0.31, "centre's_intrinsic_charge_e": 1.25, "atoms_Å": "Si 0.000 0.000 0.000; C 1.450 -1.155 -0.361; H 2.200 -1.147 0.432; H 1.113 -2.187 -0.494; H 1.924 -0.859 -1.300; C 0.428 0.441 1.828; H 1.399 0.947 1.837; H 0.527 -0.433 2.481; H -0.286 1.127 2.295; C -0.063 1.750 -0.707; H 0.542 1.795 -1.616; H -1.080 2.026 -0.996; H 0.300 2.500 -0.003; C -1.602 -2.057 1.210; N -1.687 -0.826 0.445; C -2.710 0.069 0.957; H -0.887 -2.736 0.746; H -2.578 -2.552 1.241; H -1.279 -1.867 2.237; H -2.468 0.417 1.964; H -3.678 -0.440 0.989; H -2.802 0.940 0.307; N -0.877 -0.670 -1.796; H -1.708 -0.978 -0.738; H -0.413 -1.413 -2.302; H -1.162 0.024 -2.473"}}, "rates": {"method": "Transition-state theory for this one path, with no tunnelling or recrossing, for a free precursor molecule in 100 Pa of the co-reactant. It's capped where the step or its reverse would outrun the collisions of hard spheres 5 Å across. Where the two bind by over about 90 kJ/mol, most of the precursor can be held as their complex, and reacts more slowly than this. It's the forward rate alone, in the high-pressure limit, so a small molecule at a reactor's pressure can be far slower, and a surface far faster. The rates aren't checked against measurements, and an error of 10 kJ/mol changes one 8-fold at 300 °C. The methods share their entropies, whose error can be tenfold too, and isn't in the spread.", "200 °C": {"log10_of_the_rate_per_s": {"ωB97M-V": -13.5, "PBE0-D3(BJ)": -12.4, "r²SCAN-D4": -12.3, "ωB97M(2)": -13.7, "CCSD(T)": -13.6}, "spread_across_methods_in_powers_of_ten": 1.4, "in_ωB97M-V": {"set_by": "the saddle", "ΔH_kJ_per_mol": 134, "log10_of_the_prefactor_of_exp(−ΔH/RT)_per_s": 1.2}}, "300 °C": {"log10_of_the_rate_per_s": {"ωB97M-V": -10.9, "PBE0-D3(BJ)": -10.0, "r²SCAN-D4": -9.9, "ωB97M(2)": -11.0, "CCSD(T)": -10.9}, "spread_across_methods_in_powers_of_ten": 1.2, "in_ωB97M-V": {"set_by": "the saddle", "ΔH_kJ_per_mol": 135, "log10_of_the_prefactor_of_exp(−ΔH/RT)_per_s": 1.4}}, "400 °C": {"log10_of_the_rate_per_s": {"ωB97M-V": -9.0, "PBE0-D3(BJ)": -8.2, "r²SCAN-D4": -8.1, "ωB97M(2)": -9.1, "CCSD(T)": -9.0}, "spread_across_methods_in_powers_of_ten": 1.0, "in_ωB97M-V": {"set_by": "the saddle", "ΔH_kJ_per_mol": 136, "log10_of_the_prefactor_of_exp(−ΔH/RT)_per_s": 1.5}}}, "species": [{"species": "SiMe3(NMe2)", "name": "(dimethylamino)trimethylsilane (DMATMS)", "formula": "C5H15NSi", "spin": "singlet", "starts_relaxed": {"by the learned potential": 24, "by DFT, until clearly higher": 1}, "in_PBE0-D3(BJ)": {"bonds_to_the_centre": [{"ligand": "Me", "count": 3, "distances_Å": {"Si–C": 1.871}, "bond_order": 0.88, "relaxed_force_constant_N_per_m": 285, "ligand's_intrinsic_charge_e": -0.3}, {"ligand": "NMe2", "count": 1, "distances_Å": {"Si–N": 1.735}, "bond_order": 0.84, "relaxed_force_constant_N_per_m": 375, "ligand's_intrinsic_charge_e": -0.37}], "angles_degrees": {"C–Si–C": [109, 110], "C–Si–N": [108, 113]}, "centre's_charge_e": {"intrinsic": 1.29, "Bader": 2.93}, "dipole_moment_D": 0.19, "highest_filled_level_eV": -6.03, "orbital_gap_eV": 5.78, "zero_point_energy_kJ_per_mol": 507.0, "entropy_at_298_K_J_per_mol_K": 431, "strongest_harmonic_infrared_bands_[cm⁻¹,km/mol]": [[854, 170], [870, 142], [1020, 134], [1271, 107], [2961, 193]], "atoms_Å": "Si 0.000 0.000 0.000; C 1.215 -1.249 -0.681; H 2.166 -0.756 -0.898; H 1.407 -2.047 0.040; H 0.869 -1.705 -1.610; C 0.744 0.875 1.477; H 1.713 1.300 1.202; H 0.903 0.184 2.307; H 0.120 1.698 1.832; C -0.365 1.272 -1.333; H -0.801 0.800 -2.217; H -1.072 2.025 -0.975; H 0.543 1.792 -1.649; C -2.029 -1.846 -0.319; N -1.422 -0.846 0.523; C -2.383 -0.205 1.385; H -1.278 -2.348 -0.930; H -2.792 -1.430 -0.996; H -2.522 -2.613 0.291; H -2.883 -0.947 2.020; H -3.170 0.328 0.828; H -1.895 0.514 2.045"}}, {"species": "NH3", "name": "ammonia", "formula": "H3N", "smiles": "N", "spin": "singlet"}, {"species": "SiMe3(NH2)", "name": "aminotrimethylsilane", "formula": "C3H11NSi", "spin": "singlet", "starts_relaxed": {"by the learned potential": 24, "by DFT, until clearly higher": 1}, "in_PBE0-D3(BJ)": {"bonds_to_the_centre": [{"ligand": "Me", "count": 3, "distances_Å": {"Si–C": 1.869}, "bond_order": 0.88, "relaxed_force_constant_N_per_m": 289, "ligand's_intrinsic_charge_e": -0.3}, {"ligand": "NH2", "count": 1, "distances_Å": {"Si–N": 1.732}, "bond_order": 0.88, "relaxed_force_constant_N_per_m": 368, "ligand's_intrinsic_charge_e": -0.38}], "angles_degrees": {"C–Si–C": [109, 112], "C–Si–N": [107, 114]}, "centre's_charge_e": {"intrinsic": 1.31, "Bader": 2.94}, "dipole_moment_D": 0.71, "highest_filled_level_eV": -6.98, "orbital_gap_eV": 6.68, "zero_point_energy_kJ_per_mol": 358.1, "entropy_at_298_K_J_per_mol_K": 376, "strongest_harmonic_infrared_bands_[cm⁻¹,km/mol]": [[397, 173], [853, 102], [903, 303], [1272, 97], [3123, 52]], "atoms_Å": "Si 0.000 0.000 0.000; C 1.824 -0.178 -0.367; H 2.360 -0.577 0.496; H 2.266 0.786 -0.629; H 1.992 -0.854 -1.210; C -0.301 1.080 1.496; H 0.221 0.689 2.372; H -1.366 1.134 1.735; H 0.047 2.100 1.318; C -0.840 0.781 -1.486; H -1.915 0.887 -1.319; H -0.703 0.169 -2.381; H -0.436 1.774 -1.696; N -0.593 -1.580 0.391; H -1.517 -1.683 0.777; H -0.386 -2.355 -0.218"}}, {"species": "HNMe2", "name": "dimethylamine", "formula": "C2H7N", "smiles": "CNC", "spin": "singlet"}], "run_times": ["search over shapes, conformers and spins, with the learned potential OrbMol-v2, 4 runs (4 to 22 atoms): 11 to 85 s each on 4 vCPUs (AMD EPYC).", "PBE0-D3(BJ) relaxations and vibrations, in the DFT code (22 atoms): 59 s on 8 vCPUs (AMD EPYC).", "single points in four functionals, with PBE0's charges and bond orders, in the DFT code, 2 runs (22 to 26 atoms): 65 to 102 s each on 8 vCPUs (AMD EPYC).", "PBE0-D3(BJ) relaxations and vibrations, in the DFT code, 3 runs (4 to 16 atoms): 7 to 36 s each on 4 vCPUs (AMD EPYC).", "single points in four functionals, with PBE0's charges and bond orders, in the DFT code, 3 runs (4 to 16 atoms): 15 to 86 s each on 4 vCPUs (AMD EPYC).", "CCSD(T) in a triple-zeta basis, and MP2 in a quadruple-zeta one, in the DFT code, 2 runs (16 to 22 atoms): 33 to 221 s each on 16 vCPUs (AMD EPYC).", "CCSD(T) in a triple-zeta basis, and MP2 in a quadruple-zeta one, in the DFT code (4 atoms): 3 s on 4 vCPUs (AMD EPYC).", "CCSD(T) in a triple-zeta basis, and MP2 in a quadruple-zeta one, in the DFT code (10 atoms): 11 s on 8 vCPUs (AMD EPYC).", "search for the saddle point, with the learned potential OrbMol-v2 (26 atoms): 357 s on 4 vCPUs (AMD EPYC).", "PBE0-D3(BJ) saddle search and vibrations, in the DFT code (26 atoms): 90 s on 8 vCPUs (AMD EPYC).", "CCSD(T) in a triple-zeta basis, and MP2 in a quadruple-zeta one, in the DFT code (26 atoms): 307 s on 32 vCPUs (AMD EPYC)."]}